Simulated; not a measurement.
{"formula": "GdPd2In", "space_group": "Fm-3m", "property": "plasma frequency and Fermi velocity", "method": {"name": "r²SCAN", "program": "The DFT code and BoltzTraP2 26.3.1", "known_error": "In our tests on 28 metals, its plasma frequencies missed the measured ones by 13% in the median and were mostly too high, most of all in the magnets Fe and FeSn, at 1.7 and 2.6 times the measured."}, "notes": ["BoltzTraP2 interpolated the bands from 825 irreducible k-points. The sums over the Fermi surface are at 300 K, without spin–orbit coupling. The plasma frequency is Drude's, unscreened. All electrons are taken to have one mean free path λ, which isn't calculated. Correlations that make electrons heavier are left out.", "These are the figures of the magnetic order that is given, and can change much with that order.", "The remaining notes are on the crystal's structure and ground state.", "A real form can lie above another if it is made at high pressure or temperature. DFT can also misrank two forms, as r²SCAN puts rutile above anatase, and hcp Co above bcc.", "r²SCAN can choose the wrong magnetic order in a metal."], "values": {"plasma_frequency_eV": 5.39, "rms_fermi_velocity_1e5_m_per_s": 6.46, "resistivity_times_mean_free_path_1e-16_ohm_m2": 11.4}, "structure": {"cell": {"a": 6.794}, "sites": [["Gd", "4a", 0, 0, 0], ["Pd", "8c", 0.25, 0.25, 0.25], ["In", "4b", 0.5, 0.5, 0.5]], "relaxed_in": "r²SCAN", "starting_structure": "a measured one from the Crystallography Open Database"}, "ground_state": {"method": "r²SCAN", "program": "dft", "energy_above_hull_meV_per_atom": 30, "magnetic_order": "antiferromagnetic"}, "notes_on_the_results": {"notes": ["On their own k-mesh, these sums have 0.52 states per eV and atom at the Fermi level.", "The remaining notes are on the crystal's structure and ground state.", "The crystal lies 30 meV per atom above another structure of this formula, one built by analogy in space group P6_3/mmc."]}, "run_times": {"this_property": ["r²SCAN single point with band energies, 8 runs (8 atoms, 1,372 k-points, spin-polarised): from 23 s (bands at 60 k-points) to 38 s (bands at 412 k-points) on 16 vCPUs (AMD EPYC), summing to 4.0 min.", "BoltzTraP2, band interpolation and Boltzmann transport, 4 runs (8 atoms, 16 bands): from 14 s (60 irreducible k-points) to 15 s (825 irreducible k-points) on 4 vCPUs (Intel Xeon), summing to 57 s.", "Together these used 67 vCPU-minutes."]}}